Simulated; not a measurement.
{"formula": "Co3PdAl4", "space_group": "P4/mmm", "property": "relaxed structure and formation energy", "method": {"name": "r²SCAN", "program": "dft", "known_error": "On magnetic metals in our tests, it missed measured formation enthalpies by 0.08 eV per atom and volumes by 2% on average. Its competing phases and elements may have used any of our builds. Put on one zero, their energies agreed within 0.13 meV per atom in nine of ten, but about one magnetic run in fifty ended in another state."}, "notes": ["A learned potential took the relaxation's first steps, and DFT finished it. No distortion of lower symmetry was looked for, except any that an order of spins or orbitals brings, so the crystal may be unstable against one.", "The hull is built from a list of measured and predicted phases of these elements, in the same method. Most of those were relaxed by a learned potential and then loosely by DFT, which in a few left the potential's cell as it was.", "In our tests the cohesive energies of 22 transition metals missed by 0.4 eV per atom on average, and a compound carries its elements' errors in proportion.", "The states at the Fermi level are averaged over about 0.1 eV.", "A label such as Co1 counts that element's sites, in the structure's order.", "The formation energy is relative to ferromagnetic fcc Co (lower in r²SCAN than its usual form), fcc Pd (ferromagnetic in r²SCAN, unlike the real metal; the moments lower that metal by about 10 meV per Pd atom) and fcc Al.", "Our list of phases has no other structure of this formula, so none was compared.", "r²SCAN puts the magnetic metals Cr, Fe and Co too low in energy beside many of their compounds, so one that has been made can seem unstable, most of all where that element is among its competing phases. In our tests, the formation energies of CoSb, Co₂P, Zr₂Co, HfCo₂, FeGe, FeSi and Cr₃Si lay about 0.1 to 0.2 eV per atom above measured ones, but those of Pt's alloys with Cr or Fe (CrPt₃, FePt, FePt₃ and Fe₃Pt) lay about as far below.", "r²SCAN can give a metal moments that are too large, or that the real one lacks, and can choose the wrong order."], "caution": "Some of these results are doubtful; see the notes after them.", "structure": {"cell": {"a": 2.878, "c": 11.741}, "sites": [["Co", "1a", 0, 0, 0], ["Co", "2g", 0, 0, 0.2423], ["Pd", "1b", 0, 0, 0.5], ["Al", "2h", 0.5, 0.5, 0.1196], ["Al", "2h", 0.5, 0.5, 0.3577]], "relaxed_in": "r²SCAN", "before_relaxation": {"source": "a calculated one from the Alexandria database", "space_group": "P4/mmm", "cell": {"a": 2.835, "c": 12.307}, "sites": [["Co", "1a", 0, 0, 0], ["Co", "2g", 0, 0, 0.2362], ["Pd", "1b", 0, 0, 0.5], ["Al", "2h", 0.5, 0.5, 0.1181], ["Al", "2h", 0.5, 0.5, 0.3544]]}}, "values": {"formation_energy_eV_per_atom": -0.613, "energy_above_hull_meV_per_atom": 21, "cohesive_energy_eV_per_atom": 4.69, "band_gap_eV": 0.0, "states_at_fermi_level_per_eV_per_atom": 0.29, "unenhanced_sommerfeld_coefficient_mJ_per_K2_per_mol_of_atoms": 0.68, "density_g_per_cm3": 6.68, "volume_Å3_per_atom": 12.16, "magnetic_order": "antiferromagnetic", "kind_of_order_is_decided_in_this_method": true, "net_moment_μB_per_formula_unit": 0.0, "dimensions_of_bonding": 3, "is_polar": false, "nearest_neighbours_Å": {"Co–Al": 2.45, "Pd–Al": 2.63}, "neighbours": {"Co1": "8 Al at 2.47 Å and 6 Co (2 at 2.85 and 4 at 2.88 Å)", "Co2": "8 Al (4 at 2.45 and 4 at 2.49 Å) and 5 Co (1 at 2.85 and 4 at 2.88 Å)", "Pd": "8 Al at 2.63 Å and 4 Pd at 2.88 Å", "Al1": "8 Co (4 at 2.47 and 4 at 2.49 Å) and 6 Al (1 at 2.80, 1 at 2.81 and 4 at 2.88 Å)", "Al2": "4 Co at 2.45 Å, 4 Pd at 2.63 Å and 5 Al (1 at 2.80 and 4 at 2.88 Å)"}, "shortest_distances_of_other_pairs_Å": {"Co–Pd": 3.03}, "lowest_mixture_of_other_formulas": [{"formula": "CoAl", "space_group": "Pm-3m", "share_of_atoms": 0.75, "formation_energy_eV_per_atom": -0.537, "structure_is_from": "the Materials Project"}, {"formula": "PdAl", "space_group": "P2_13", "share_of_atoms": 0.25, "formation_energy_eV_per_atom": -0.926, "structure_is_from": "the Materials Project"}], "energy_above_that_mixture_meV_per_atom": 21}, "notes_on_the_results": {"notes": ["In its magnetic order, a distortion strains the crystal by up to 1.3%, which is averaged out in the structure that is given.", "Its electrons could fill whole bands, but these overlap the next by at least 1.17 eV."]}, "run_times": {"relaxation_and_ground_state": ["The learned potential PET-OMat, first guess at the structure, which DFT may not use (8 atoms): 10 s on 4 vCPUs (AMD EPYC).", "r²SCAN single point, 22 runs: from 8 s (8 atoms, 324 k-points, light settings) to 34 s (8 atoms, 1,024 k-points, spin-polarised) on 4 vCPUs (AMD EPYC), summing to 8.1 min.", "r²SCAN single point, 10 runs (16 atoms, spin-polarised): from 7 s (200 k-points, light settings) to 21 s (484 k-points) on 16 vCPUs (AMD EPYC), summing to 2.3 min.", "r²SCAN relaxation, 7 runs (spin-polarised): from 12 s (8 atoms, 392 k-points, 5 steps) to 26 s (16 atoms, 200 k-points, 9 steps) on 16 vCPUs (AMD EPYC), summing to 1.9 min.", "r²SCAN single point, 3 runs (8 atoms, spin-polarised, light settings): from 2.6 min (324 k-points) to 2.9 min (400 k-points) on 4 vCPUs (AMD EPYC), summing to 8.2 min.", "r²SCAN single point with band energies (16 atoms, 512 k-points, bands at 228 k-points, spin-polarised): 42 s on 16 vCPUs (AMD EPYC).", "Together these used 2.4 vCPU-hours."]}}